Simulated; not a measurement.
{"formula": "RbCoH4", "space_group": "C2/m", "property": "relaxed structure and formation energy", "method": {"name": "r²SCAN", "program": "dft", "known_error": "On compounds other than oxides and halides in our tests, it missed measured formation enthalpies by 0.06 eV per atom and volumes by 1.6% on average. Its competing phases and elements may have used any of our builds. Put on one zero, their energies agreed within 0.13 meV per atom in nine of ten, but about one magnetic run in fifty ended in another state."}, "notes": ["The hull is built from a list of measured and predicted phases of these elements, in the same method. Most of those were relaxed by a learned potential and then loosely by DFT, which in a few left the potential's cell as it was.", "In our tests the cohesive energies of 22 transition metals missed by 0.4 eV per atom on average, and a compound carries its elements' errors in proportion.", "The formation energy leaves out zero-point energy, which matters with so much hydrogen.", "A label such as H1 counts that element's sites, in the structure's order.", "The formation energy is relative to bcc Rb, ferromagnetic fcc Co (lower in r²SCAN than its usual form) and H₂ molecules.", "Our list of phases has no other structure of this formula, so none was compared.", "r²SCAN puts the magnetic metals Cr, Fe and Co too low in energy beside many of their compounds, so this crystal's energy above the hull may be too high."], "caution": "Some of these results are doubtful; see the notes after them.", "values": {"formation_energy_eV_per_atom": -0.078, "energy_above_hull_meV_per_atom": 94, "cohesive_energy_eV_per_atom": 2.55, "band_gap_eV": 0.55, "gap_is_direct": true, "least_direct_gap_eV": 0.55, "density_g_per_cm3": 3.35, "volume_Å3_per_atom": 12.25, "magnetic_order": "none", "dimensions_of_bonding": 3, "is_polar": false, "nearest_neighbours_Å": {"Co–H": 1.47, "Rb–H": 2.7}, "neighbours": {"Rb": "12 H at 2.70 to 3.23 Å", "Co": "7 H (5 at 1.47 to 1.64 and 2 at 2.12 Å)", "H1": "2 Co at 1.64 Å (94° apart) and 2 Rb at 2.70 Å", "H2": "1 Co at 1.47 Å and 4 Rb (1 at 2.86, 1 at 2.93 and 2 at 3.04 Å)", "H3": "2 Co at 1.50 and 2.12 Å (81° apart) and 3 Rb (1 at 2.91, 1 at 3.01 and 1 at 3.23 Å)"}, "shortest_distances_of_other_pairs_Å": {"Co–Co": 2.4, "Rb–Co": 3.54, "Rb–Rb": 3.75}, "lowest_mixture_of_other_formulas": [{"formula": "Rb3Co2H9", "space_group": "R3m", "share_of_atoms": 0.778, "formation_energy_eV_per_atom": -0.221, "structure_is_from": "our own calculations"}, {"formula": "H2", "share_of_atoms": 0.167}, {"formula": "Co", "share_of_atoms": 0.056}], "energy_above_that_mixture_meV_per_atom": 94}, "structure": {"cell": {"a": 11.977, "b": 5.907, "c": 4.418, "beta": 109.87}, "sites": [["Rb", "4i", 0.1742, 0, 0.1049], ["Co", "4i", 0.4583, 0, 0.7114], ["H", "4g", 0, 0.311, 0], ["H", "4i", 0.3404, 0, 0.7469], ["H", "8j", 0.0873, 0.3339, 0.5597]], "relaxed_in": "r²SCAN", "before_relaxation": {"source": "a calculated one from the Alexandria database", "space_group": "C2/m", "cell": {"a": 11.116, "b": 6.001, "c": 4.613, "beta": 102.5}, "sites": [["Rb", "4i", 0.1781, 0, 0.1828], ["Co", "4i", 0.4679, 0, 0.7192], ["H", "4g", 0, 0.3286, 0], ["H", "4i", 0.3394, 0, 0.7786], ["H", "8j", 0.0754, 0.3468, 0.5722]]}}, "notes_on_the_results": {"notes": ["DFT reaches this structure both by itself and after a learned potential has taken the relaxation's first steps. No distortion of lower symmetry was looked for, except any that an order of spins or orbitals brings, so the crystal may be unstable against one.", "With a gap as narrow as this crystal's, r²SCAN can put the wrong valley lowest, as it does in Ge.", "Through its 7 H, Co shares a face with 1 Co, and an edge with 1 Co. That count leaves out Rb.", "No moments survive from a start with parallel spins.", "The band gap is direct, at the zone-boundary point k = (0, 0, 0.5). Here k is in the reciprocal axes of the conventional cell.", "At its size, the gap in r²SCAN is typically 20 to 40% too narrow, by our tests, and can be under half the real one."]}, "run_times": {"relaxation_and_ground_state": ["The learned potential PET-OMat, first guess at the structure, which DFT may not use (12 atoms): 16 s on 4 vCPUs (AMD EPYC).", "r²SCAN single point, 3 runs (12 atoms): from 13 s (60 k-points, spin-polarised) to 25 s (270 k-points) on 4 vCPUs (Intel Xeon), summing to 52 s.", "r²SCAN single point, 2 runs (12 atoms, 384 k-points): 11 to 14 s each on 16 vCPUs (Intel Xeon).", "r²SCAN relaxation, 2 runs (12 atoms, 120 k-points): 9 s (2 steps) and 17 s (15 steps) on 16 vCPUs (Intel Xeon).", "r²SCAN relaxation, 2 runs (12 atoms, 60 k-points): 15 s (2 steps) and 37 s (8 steps) on 4 vCPUs (Intel Xeon).", "r²SCAN single point with band energies (12 atoms, 147 k-points, bands at 242 k-points): 11 s on 16 vCPUs (Intel Xeon).", "r²SCAN single point with band energies (12 atoms, 147 k-points, bands at 21 k-points): 11 s on 4 vCPUs (Intel Xeon).", "Together these used 25 vCPU-minutes."]}}